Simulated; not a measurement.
{"formula": "CsNaRuF6", "space_group": "P312", "property": "band gap", "method": {"name": "HSE06, without phonons or spin–orbit coupling", "program": "dft", "known_error": "In our one test on a magnet of a 4d or 5d metal HSE06's gap was about 2 eV wider than the measured one, and in 44 magnetic insulators of 3d metals it missed by 0.7 eV on average."}, "notes": ["The least direct gap is taken within one spin.", "HSE06's band edges were sought on its k-mesh, at points where the ground state's bands lie at or near their edges, and where its own levels pointed to a narrower gap. So a place that symmetry doesn't fix is usually taken from those bands, and is only rough.", "Excitations within a partly filled d shell can absorb light far below this gap.", "Coordinates of k are in the reciprocal axes of the conventional cell.", "The remaining notes are on the crystal's structure and ground state.", "r²SCAN can choose the wrong magnetic order, or give one to a crystal that really has none."], "caution": "The crystal's structure or ground state is in some doubt; see the notes after the results.", "values": {"band_gap_eV": 2.51, "gap_type": "indirect, but nearly direct", "valence_top_at": "near k = (0.67, −0.33, 0.28)", "conduction_bottom_at": "M", "least_direct_gap_eV": 2.53, "least_direct_gap_at": "M"}, "structure": {"cell": {"a": 5.753, "c": 6.276}, "sites": [["Cs", "1a", 0, 0, 0], ["Na", "1d", "1/3", "2/3", 0.5], ["Ru", "1f", "2/3", "1/3", 0.5], ["F", "6l", 0.3962, 0.0469, 0.671]], "relaxed_in": "r²SCAN", "starting_structure": "a calculated one from the Alexandria database"}, "ground_state": {"method": "r²SCAN", "program": "dft", "energy_above_hull_meV_per_atom": 29, "band_gap_eV": 0.67, "magnetic_order": "ferromagnetic", "kind_of_order_is_decided_in_this_method": false}, "notes_on_the_results": {"notes": ["Both edges belong to the minority spin.", "The remaining notes are on the crystal's structure and ground state.", "The magnetic order is undecided, since the lowest states are too close to rank with confidence.", "The ground state leaves out spin–orbit coupling, which is strong on Ru, and can change or remove the moments, and with them the order and any gap."]}, "run_times": {"this_property": ["HSE06 single point with band energies (9 atoms, 4×4×4 k-mesh, bands at 5 k-points, spin-polarised): 25 s on 16 vCPUs (AMD EPYC)."]}}